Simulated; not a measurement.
{"material": "amorphous SiO₂/largely crystalline HfO₂ with an oxide layer of 75% Ge and 25% Ca", "family": "dipole layers between amorphous silica and largely crystalline hafnia", "design": {"dopant": "Ge", "codopant": "Ca", "share": 25}, "added_cations_1e14_per_cm2": {"Ca": 1.81, "Ge": 5.44}, "method": "Learned potentials made this structure. NEP89 quenched the two films, and PET-MAD relaxed them, and then, with every mass set to 25 u, melted the middle of the stack at 5000 K, held it at 3200 K for 4.5 ps, cooled it to 1400 K in 9 ps and then to 100 K, and relaxed it. r²SCAN at 500 eV (PAW, Γ point, dipole correction) then relaxed it for up to 12 steps, towards 0.12 eV/Å. Atoms tagged 0 stayed where the potentials put them, and those tagged 2 moved as one body. The undoped stacks' and crystalline oxides' values were calculated beforehand in the DFT code, with the same PAW files. A threshold shift is the vacuum step of a blank, which is the same stack with a layer of HfO₂, less this stack's.", "check_against_measurements": "This method missed its check: for six elements, differences between mean shifts were 0.32 V off, where 0.25 was allowed and predicting no change gives 0.44. That supports a large change's direction, and not its size. The other quantities are unchecked. No measured shift was compared for Ca. No measured shift was compared for Ge.", "limits": "There is no silicon channel, gate metal or fixed charge, and the layer was put at the interface by hand. The potentials have no explicit long-range electrostatics. PET-MAD's energies favour large dipoles more than r²SCAN's do, so it probably exaggerates differences between layers. The slab's free faces can set its gap. The melt's height is fixed by an assumed volume for each oxide, which the added thickness mostly repeats.", "note": "This is one small glass. Its step scatters from glass to glass by 0.6 to 1.2 V, depending on the layer, so only the mean of many is a prediction. A state's shares are as the DFT code divides it among the atoms, and another division would give other shares.", "zero_of_the_shifts": "The blank only adds HfO₂ to HfO₂, which should shift nothing, yet its vacuum step lies 0.26 ± 0.05 V from that of the stack with no layer, for an unknown cause. So the zero of these shifts is unsure by about that much, and those from the blank were mostly more negative than the measured ones. This layer's mean shift is negative from the blank and positive from the stack with no layer, so the calculation doesn't show which way it moves a threshold.", "threshold_shift_of_all_cells_V": {"mean": -0.26, "standard_error": 0.087, "cells": 128, "mean_from_the_stack_with_no_layer": 0.005}, "r2SCAN": {"vacuum_step_hafnia_less_silica_eV": -1.839, "slab_gap_eV": 4.177, "highest_filled_state_shares": {"O": 0.95, "Si": 0.0, "Hf": 0.04, "Ge": 0.0, "Ca": 0.0}, "lowest_empty_state_shares": {"O": 0.57, "Si": 0.0, "Hf": 0.11, "Ge": 0.3, "Ca": 0.01}, "threshold_shift_V": 0.548, "largest_force_left_eV_per_angstrom": 0.11, "dopants": {"Ca": {"effective_coordination_number": 4.96, "oxygen_bond_angstrom": 2.317, "share_of_its_oxygens_on_Si": 0.0, "share_of_its_oxygens_on_Hf": 0.8}, "Ge": {"effective_coordination_number": 4.15, "oxygen_bond_angstrom": 1.776, "share_of_its_oxygens_on_Si": 0.11, "share_of_its_oxygens_on_Hf": 0.58}}, "Si_O_Si_bridges": 47, "oxygens_on_one_Si": 2, "O_O_bonds": 0}, "structure_from_the_learned_potentials": {"cell_angstrom": [10.5, 10.5, 29.0], "elements": "O Si O Si O O O Si Si Si Si O O O O O O O Si O O O O O O O O Si Si O O O Si Si Si Si O O O O O Si O Si Si O O Si O O O Si Si Si O O Si O O O O O O O O O O Si Si O O Si O O O Hf Hf O O O O Hf Hf O O Hf O O O Hf Hf O Hf O O O O O O Hf Hf Hf O Hf Hf O O O O O O O O O Hf Hf Hf O O O O Hf Hf O O O Hf O O Hf O Hf Hf O Hf O O O O Hf O O O O O Ge O Ge Ge Ge O O Ca O Ca O Ge O O O O O O O Ge O", "tags": "0001110010001000011100110010001011000011000011100001111111001111101111101221112211222212211111211122221112111111111222212222221111212121221222221111111111111111111111", "positions_angstrom": [[5.39, 8.342, 5.804], [2.246, 3.444, 5.887], [2.34, 6.485, 7.871], [2.296, 8.917, 11.493], [9.208, 5.239, 10.689], [6.143, 9.191, 12.589], [1.194, 2.421, 5.17], [0.856, 8.887, 6.386], [7.885, 4.596, 10.034], [4.861, 2.137, 6.502], [2.404, 6.354, 6.242], [0.125, 1.775, 7.495], [9.718, 9.186, 10.202], [1.341, 10.381, 5.948], [5.27, 7.155, 8.119], [6.27, 3.005, 6.514], [5.158, 4.375, 8.362], [3.359, 3.8, 10.197], [1.525, 1.22, 11.076], [5.07, 6.598, 12.291], [3.773, 2.955, 5.595], [7.704, 4.504, 8.398], [8.689, 9.78, 12.587], [3.301, 4.292, 13.0], [3.962, 6.274, 5.874], [1.108, 8.76, 7.983], [2.389, 8.007, 10.161], [6.443, 4.4, 7.367], [5.823, 9.786, 6.417], [7.312, 9.922, 5.828], [7.403, 10.338, 10.39], [1.628, 7.661, 5.647], [6.268, 5.495, 12.287], [6.487, 2.628, 11.531], [0.986, 2.712, 8.475], [5.941, 8.342, 8.975], [6.418, 5.698, 6.374], [5.719, 9.681, 8.046], [2.521, 10.469, 11.117], [0.81, 8.796, 12.197], [4.353, 1.982, 8.053], [0.433, 1.247, 5.991], [5.031, 0.62, 5.944], [8.786, 10.09, 6.381], [10.05, 9.723, 11.704], [5.179, 8.434, 10.369], [3.536, 8.584, 12.456], [1.553, 7.498, 8.885], [9.752, 8.802, 6.118], [9.444, 0.815, 5.529], [1.853, 4.984, 5.552], [2.548, 3.888, 11.632], [0.208, 5.161, 10.152], [5.02, 8.18, 11.955], [0.061, 0.754, 11.569], [1.969, 2.426, 12.023], [7.226, 10.271, 12.016], [5.398, 2.355, 10.367], [0.121, 3.906, 9.122], [8.699, 10.322, 7.996], [7.556, 8.144, 9.068], [6.76, 5.553, 10.729], [4.356, 2.059, 14.733], [0.357, 6.586, 9.428], [1.595, 1.728, 9.563], [2.088, 3.343, 7.486], [1.331, 4.923, 11.295], [8.38, 9.52, 9.36], [4.519, 3.13, 9.236], [7.798, 3.111, 10.702], [6.781, 1.288, 12.413], [5.295, 6.881, 6.517], [6.144, 0.526, 20.202], [7.821, 0.551, 23.826], [7.493, 9.301, 22.013], [4.872, 5.814, 19.654], [7.338, 0.487, 18.59], [0.85, 7.693, 20.086], [10.262, 0.556, 23.775], [4.964, 9.307, 21.817], [1.96, 7.582, 16.5], [2.294, 4.11, 18.09], [1.131, 4.051, 22.302], [2.57, 4.049, 23.828], [5.012, 7.555, 23.775], [8.967, 5.801, 23.402], [6.03, 4.004, 20.134], [7.821, 4.051, 23.83], [2.244, 2.3, 22.014], [9.957, 2.395, 19.791], [7.417, 7.577, 18.252], [8.64, 2.094, 17.913], [3.551, 6.321, 15.747], [3.308, 2.202, 18.064], [2.571, 0.55, 23.828], [6.148, 5.98, 18.155], [3.238, 9.32, 18.298], [0.86, 0.565, 20.121], [7.493, 2.302, 22.014], [3.716, 5.8, 23.403], [3.716, 9.299, 23.402], [6.381, 4.052, 22.303], [3.486, 5.975, 17.854], [10.019, 5.707, 19.682], [9.876, 9.307, 19.683], [2.243, 9.301, 22.013], [3.653, 0.589, 19.998], [6.162, 7.638, 20.109], [8.9, 5.885, 17.912], [0.902, 3.943, 20.136], [5.947, 1.932, 18.021], [3.6, 4.134, 19.602], [2.781, 4.267, 15.975], [8.865, 4.042, 19.795], [4.75, 2.336, 19.664], [1.13, 0.551, 22.302], [8.967, 2.301, 23.403], [10.262, 4.056, 23.772], [10.216, 2.308, 21.818], [8.845, 7.499, 19.778], [7.822, 7.55, 23.827], [1.131, 7.551, 22.3], [8.966, 9.3, 23.402], [2.571, 7.549, 23.826], [10.215, 9.31, 21.816], [10.215, 5.81, 21.816], [4.746, 9.259, 19.728], [0.627, 9.522, 17.971], [8.83, 0.596, 19.998], [2.167, 7.532, 18.537], [2.243, 5.799, 22.013], [2.189, 0.567, 18.586], [6.381, 7.551, 22.302], [0.738, 2.377, 18.024], [6.38, 0.55, 22.301], [10.12, 6.274, 15.015], [7.494, 5.8, 22.016], [10.262, 7.556, 23.772], [6.014, 9.406, 18.102], [3.716, 2.3, 23.404], [4.966, 2.306, 21.819], [5.011, 4.055, 23.774], [5.012, 0.552, 23.774], [4.965, 5.809, 21.818], [7.771, 7.158, 16.133], [6.533, 6.185, 15.167], [10.004, 3.966, 16.141], [0.663, 10.11, 16.218], [0.945, 7.374, 15.02], [3.858, 3.649, 14.56], [10.009, 0.905, 15.829], [4.972, 4.993, 14.961], [7.241, 4.002, 18.123], [2.194, 0.387, 16.414], [4.465, 0.746, 16.366], [1.017, 5.725, 18.316], [9.947, 2.376, 16.748], [8.523, 9.384, 18.11], [7.465, 4.72, 15.826], [5.214, 7.36, 15.513], [7.187, 6.059, 13.506], [0.288, 9.006, 14.94], [6.009, 3.874, 12.497], [3.632, 7.465, 19.946], [9.002, 5.576, 16.156], [2.306, 6.717, 14.194]]}, "structure_after_r2SCAN": {"cell_angstrom": [10.5, 10.5, 29.0], "elements": "O Si O Si O O O Si Si Si Si O O O O O O O Si O O O O O O O O Si Si O O O Si Si Si Si O O O O O Si O Si Si O O Si O O O Si Si Si O O Si O O O O O O O O O O Si Si O O Si O O O Hf Hf O O O O Hf Hf O O Hf O O O Hf Hf O Hf O O O O O O Hf Hf Hf O Hf Hf O O O O O O O O O Hf Hf Hf O O O O Hf Hf O O O Hf O O Hf O Hf Hf O Hf O O O O Hf O O O O O Ge O Ge Ge Ge O O Ca O Ca O Ge O O O O O O O Ge O", "tags": "0001110010001000011100110010001011000011000011100001111111001111101111101221112211222212211111211122221112111111111222212222221111212121221222221111111111111111111111", "positions_angstrom": [[5.39, 8.342, 5.804], [2.246, 3.444, 5.887], [2.34, 6.485, 7.871], [2.333, 8.938, 11.458], [9.204, 5.24, 10.691], [6.183, 9.209, 12.572], [1.194, 2.421, 5.17], [0.856, 8.887, 6.386], [7.895, 4.595, 10.015], [4.861, 2.137, 6.502], [2.404, 6.354, 6.242], [0.125, 1.775, 7.495], [9.732, 9.209, 10.196], [1.341, 10.381, 5.948], [5.27, 7.155, 8.119], [6.27, 3.005, 6.514], [5.158, 4.375, 8.362], [3.338, 3.806, 10.146], [1.549, 1.243, 11.085], [5.092, 6.625, 12.259], [3.773, 2.955, 5.595], [7.704, 4.504, 8.398], [8.718, 9.795, 12.583], [3.384, 4.357, 12.903], [3.962, 6.274, 5.874], [1.108, 8.76, 7.983], [2.417, 8.01, 10.141], [6.443, 4.4, 7.367], [5.823, 9.786, 6.417], [7.312, 9.922, 5.828], [7.424, 10.365, 10.384], [1.628, 7.661, 5.647], [6.303, 5.534, 12.213], [6.504, 2.644, 11.52], [0.986, 2.712, 8.475], [5.941, 8.342, 8.975], [6.418, 5.698, 6.374], [5.719, 9.681, 8.046], [2.545, 10.492, 11.097], [0.844, 8.787, 12.148], [4.353, 1.982, 8.053], [0.433, 1.247, 5.991], [5.031, 0.62, 5.944], [8.786, 10.09, 6.381], [10.078, 9.731, 11.698], [5.184, 8.464, 10.362], [3.576, 8.652, 12.434], [1.553, 7.498, 8.885], [9.752, 8.802, 6.118], [9.444, 0.815, 5.529], [1.853, 4.984, 5.552], [2.565, 3.912, 11.594], [0.202, 5.165, 10.147], [5.05, 8.211, 11.946], [0.097, 0.762, 11.599], [2.011, 2.45, 12.024], [7.263, 10.292, 12.006], [5.384, 2.376, 10.385], [0.121, 3.906, 9.122], [8.699, 10.322, 7.996], [7.557, 8.154, 9.082], [6.744, 5.558, 10.648], [4.572, 2.141, 14.525], [0.352, 6.594, 9.431], [1.588, 1.739, 9.57], [2.088, 3.343, 7.486], [1.328, 4.925, 11.284], [8.387, 9.528, 9.361], [4.518, 3.131, 9.228], [7.808, 3.106, 10.673], [6.819, 1.31, 12.404], [5.295, 6.881, 6.517], [6.441, 0.665, 19.957], [8.127, 0.695, 23.576], [7.799, 9.445, 21.763], [5.148, 5.944, 19.414], [7.619, 0.628, 18.34], [1.138, 7.869, 19.844], [10.568, 0.7, 23.526], [5.271, 9.451, 21.567], [2.158, 7.717, 16.299], [2.53, 4.233, 17.952], [1.437, 4.195, 22.052], [2.876, 4.194, 23.578], [5.318, 7.699, 23.525], [9.273, 5.945, 23.152], [6.331, 4.139, 19.885], [8.127, 4.195, 23.581], [2.55, 2.445, 21.764], [10.238, 2.523, 19.54], [7.681, 7.725, 18.023], [8.923, 2.217, 17.653], [3.713, 6.393, 15.546], [3.581, 2.358, 17.871], [2.877, 0.694, 23.578], [6.409, 6.109, 17.914], [3.493, 9.448, 18.08], [1.148, 0.721, 19.893], [7.8, 2.446, 21.765], [4.022, 5.944, 23.153], [4.023, 9.443, 23.152], [6.687, 4.196, 22.053], [3.732, 6.092, 17.654], [10.269, 5.872, 19.438], [10.152, 9.458, 19.443], [2.549, 9.445, 21.764], [3.946, 0.722, 19.763], [6.457, 7.786, 19.857], [9.156, 6.085, 17.674], [1.214, 4.054, 19.873], [6.222, 2.068, 17.78], [3.889, 4.275, 19.418], [2.964, 4.351, 15.809], [9.164, 4.183, 19.531], [5.039, 2.477, 19.426], [1.436, 0.695, 22.053], [9.273, 2.445, 23.154], [10.568, 4.2, 23.522], [10.522, 2.452, 21.568], [9.123, 7.647, 19.566], [8.128, 7.695, 23.578], [1.437, 7.695, 22.05], [9.273, 9.445, 23.152], [2.877, 7.693, 23.576], [10.521, 9.454, 21.566], [10.521, 5.954, 21.567], [5.024, 9.401, 19.483], [0.863, 9.763, 17.726], [9.107, 0.744, 19.754], [2.455, 7.654, 18.322], [2.55, 5.944, 21.764], [2.471, 0.713, 18.355], [6.687, 7.695, 22.052], [1.005, 2.517, 17.776], [6.686, 0.694, 22.052], [10.286, 6.485, 14.771], [7.8, 5.944, 21.766], [10.568, 7.7, 23.523], [6.271, 9.564, 17.847], [4.022, 2.444, 23.154], [5.272, 2.451, 21.57], [5.317, 4.199, 23.525], [5.318, 0.696, 23.524], [5.271, 5.954, 21.568], [7.947, 7.307, 15.905], [6.703, 6.292, 15.002], [10.238, 4.174, 15.968], [0.94, 10.319, 15.98], [1.149, 7.535, 14.811], [4.035, 3.719, 14.42], [10.319, 1.122, 15.534], [5.164, 5.048, 14.835], [7.518, 4.127, 17.873], [2.489, 0.549, 16.194], [4.757, 0.833, 16.149], [1.271, 5.878, 18.112], [10.224, 2.56, 16.493], [8.789, 9.511, 17.884], [7.693, 4.851, 15.62], [5.362, 7.438, 15.307], [7.303, 6.151, 13.329], [0.549, 9.187, 14.74], [6.067, 3.916, 12.471], [3.926, 7.603, 19.726], [9.21, 5.748, 15.919], [2.47, 6.794, 14.002]]}, "run_times": ["melt and quench of 2 cells with the learned potential PET-MAD, 64 runs (166 atoms): 2,285 to 4,811 s each on 4 vCPUs (AMD EPYC, Intel Xeon).", "r²SCAN relaxation, 128 runs (166 atoms): 95 to 694 s each on 16 vCPUs (AMD EPYC, Intel Xeon).", "HSE06 single point, 4 runs (166 atoms): 393 to 558 s each on 16 vCPUs (AMD EPYC)."]}